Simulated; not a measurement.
{"formula": "BaCa4Mg2", "space_group": "Cmmm", "property": "relaxed structure and formation energy", "method": {"name": "r²SCAN", "program": "dft", "known_error": "On alloys and other crystals with few anions or none in our tests, it missed measured formation enthalpies by 0.05 eV per atom and volumes by 1.5% on average. Its competing phases and elements may have used any of our builds. Put on one zero, their energies agreed within 0.13 meV per atom in nine of ten, but about one magnetic run in fifty ended in another state."}, "notes": ["A learned potential took the relaxation's first steps, and DFT finished it. No distortion of lower symmetry was looked for, except any that an order of spins or orbitals brings, so the crystal may be unstable against one.", "The hull is built from a list of measured and predicted phases of these elements, in the same method. Most of those were relaxed by a learned potential and then loosely by DFT, which in a few left the potential's cell as it was.", "The states at the Fermi level are averaged over about 0.1 eV.", "A label such as Ca1 counts that element's sites, in the structure's order.", "The formation energy is relative to bcc Ba, fcc Ca and hcp Mg.", "Our list of phases has no other structure of this formula, so none was compared."], "caution": "Some of these results are doubtful; see the notes after them.", "structure": {"cell": {"a": 5.309, "b": 20.738, "c": 5.359}, "sites": [["Ba", "2a", 0, 0, 0], ["Ca", "4i", 0, 0.322, 0], ["Ca", "4j", 0, 0.1796, 0.5], ["Mg", "4j", 0, 0.4277, 0.5]], "relaxed_in": "r²SCAN", "before_relaxation": {"source": "a calculated one from the Alexandria database", "space_group": "Cmmm", "cell": {"a": 5.217, "b": 20.517, "c": 5.415}, "sites": [["Ba", "2a", 0, 0, 0], ["Ca", "4i", 0, 0.3226, 0], ["Ca", "4j", 0, 0.1805, 0.5], ["Mg", "4j", 0, 0.4273, 0.5]]}}, "values": {"formation_energy_eV_per_atom": 0.038, "energy_above_hull_meV_per_atom": 94, "cohesive_energy_eV_per_atom": 1.93, "band_gap_eV": 0.0, "states_at_fermi_level_per_eV_per_atom": 1.11, "unenhanced_sommerfeld_coefficient_mJ_per_K2_per_mol_of_atoms": 2.61, "density_g_per_cm3": 1.95, "volume_Å3_per_atom": 42.14, "magnetic_order": "ferromagnetic", "kind_of_order_is_decided_in_this_method": false, "net_moment_μB_per_formula_unit": 0.87, "dimensions_of_bonding": 3, "is_polar": false, "nearest_neighbours_Å": {"Mg–Mg": 3.0, "Ca–Mg": 3.46, "Ba–Mg": 4.06}, "neighbours": {"Ba": "8 Mg at 4.06 Å and 8 Ca (4 at 4.55 and 4 at 4.59 Å)", "Ca1": "2 Mg at 3.46 Å, 8 Ca (4 at 3.77 and 4 at 3.99 Å) and 2 Ba at 4.55 Å [cuboctahedron]", "Ca2": "2 Mg at 3.46 Å, 8 Ca (4 at 3.77, 2 at 3.95 and 2 at 3.99 Å) and 2 Ba at 4.59 Å", "Mg": "1 Mg at 3.00 Å, 4 Ca at 3.46 Å and 4 Ba at 4.06 Å"}, "lowest_mixture_of_other_formulas": [{"formula": "CaMg2", "space_group": "P6_3/mmc", "share_of_atoms": 0.429, "formation_energy_eV_per_atom": -0.131, "structure_is_from": "the Materials Project"}, {"formula": "Ca", "share_of_atoms": 0.429}, {"formula": "Ba", "share_of_atoms": 0.143}], "energy_above_that_mixture_meV_per_atom": 94}, "notes_on_the_results": {"notes": ["The magnetic order is undecided, since no order with opposed spins was tried. DFT often gives a metal weak moments that the real one lacks, so this one's may not be real."]}, "run_times": {"relaxation_and_ground_state": ["The learned potential PET-MAD, first guess at the structure, which DFT may not use (7 atoms): 12 s on 4 vCPUs (Intel Xeon).", "r²SCAN single point, 4 runs (7 atoms): from 10 s (160 k-points, light settings) to 21 s (160 k-points, spin-polarised, light settings) on 4 vCPUs (AMD EPYC), summing to 70 s.", "r²SCAN relaxation, 3 runs (7 atoms, 6 steps): from 16 s (320 k-points) to 52 s (320 k-points, spin-polarised) on 16 vCPUs (AMD EPYC), summing to 94 s.", "r²SCAN single point with band energies (7 atoms, 320 k-points, bands at 152 k-points, spin-polarised): 35 s on 16 vCPUs (AMD EPYC).", "Together these used 40 vCPU-minutes."]}}